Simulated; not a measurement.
{"what": "Decomposition of CF2CCHC(CF2)OH in the gas", "formula": "C5H2OF4", "about": "The first step by which one uncharged molecule falls into two, in the gas, which competes with atomic layer deposition. Routes of several steps, chains of radicals, reactions between molecules and those on surfaces weren't searched, and any of them can be far faster. The molecule is a precursor, a co-reactant or a possible by-product of a cycle that deposits a conductor, and may never have been made. Formulas show which atoms are joined, and no multiple bonds.", "method": {"program": "The DFT code, in Gaussian basis sets, with all electrons and scalar relativity (X2C), but for the values that are marked as in plane waves.", "search": "The learned potential OrbMol-v2 searched each species' shapes, conformers and spins. It also ranked the breaking of every bond outside a ring, and the usual eliminations, in which an atom or group moves through a ring of up to six to another that then leaves. It sought the saddles of up to six with low products. DFT followed the loss of each ligand from a metal, and what the potential found likeliest of the rest. Retro-ene steps, those that break two bonds of a ring, and most within one alkyl group weren't searched.", "structures": "The lowest few forms of each low spin, and the saddles, were relaxed in PBE0-D3(BJ), which also gave the harmonic vibrations. That used x2c-TZVPPall on C and H, and the energies' basis on other atoms.", "energies": "Single points on those structures, each with a search for lower electronic states, in x2c-TZVPPall (quadruple zeta from K on) with added diffuse functions, and with no counterpoise correction. Open shells are unrestricted, and so is a singlet where that lowers it. Each species has the spin that is lowest in ωB97M-V, which is the main method, and a saddle has the molecule's. ωB97M(2) is a double hybrid, which can fail badly for a partly filled d shell.", "CCSD(T)": "On restricted Hartree–Fock orbitals, in x2c-TZVPPall, plus MP2's change on going to x2c-QZVPPall with added diffuse functions. Hf to Hg instead have cc-pwCVTZ-PP and cc-pwCVQZ-PP, with core potentials. The valence is correlated, with any shells just under it. It isn't extrapolated to a complete basis.", "plane_waves": "Four functionals that are used on metals' surfaces are shown for comparison, and enter no rate. They are PAW single points on the same structures and spins, with 10 Å or more between periodic images, and cutoffs centred on 510 or 570 eV. RPBE has no dispersion, and optB88-vdW is close kin to rev-vdW-DF2, so their agreement shows little.", "thermal_terms": "An ideal gas of rigid rotors with unscaled harmonic vibrations, in one conformer. The entropy of modes under about 100 cm⁻¹ is damped by Grimme's formula. All the methods share these terms, and the spin–orbit shift.", "charges_and_bond_orders": "Intrinsic charges come from the DFT code's own form of intrinsic atomic orbitals, and bond orders are Wiberg–Mayer indices in similar orbitals.", "rates": "A channel with a saddle has transition-state theory's rate, with no tunnelling. One without is a rough ceiling, as no path was calculated: the equilibrium constant, times the rate at which its products would rejoin at every collision of hard spheres 5 Å across. That ceiling and kT/h cap every channel. A barrier to rejoining, a change of spin or the need to line up can make the real rate lower by powers of ten. Each is then slowed to 100 Pa of N2 by Lindemann and Hinshelwood's formula, with strong collisions and harmonic states. They're forward rates alone, and an error of 10 kJ/mol changes one 8-fold at 300 °C. The shared entropies' error can be tenfold too, and isn't in the spread."}, "check_against_measurements": "On 36 measured main-group bond enthalpies (nearly all to H, halogens or alkyls, and none of them to Ga or In), ωB97M-V is off by a mean of 10 kJ/mol (3.1%), and passes the marks that were set beforehand. A check on 9 measured activation energies (of β-hydride elimination from alkyls of B, Al and Ga, and of the decay of SiH4, Si2H6 and GeH4) missed its marks, as only 5 gave a saddle in PBE0. With ωB97M-V added for such saddles, 9 of the same cases give one, and ωB97M-V is off by a mean of 10 kJ/mol (6.3%), and most on Si2H6, whose saddle lies under its products. Its changes between like molecules are 83% off, and too few are clear for a verdict. Against 5 measured rates of silanes' and aluminium alkyls' eliminations at high pressure, the rates were off by a mean factor of 18.1 in ωB97M-V, 19.8 in PBE0-D3(BJ) and 86.0 in r²SCAN-D4. As free-energy barriers, in ωB97M-V, 8 differences between them of over 0.2 eV (0.68 on average) were 29% off, and 100% had the right sign. So ωB97M-V missed our pass mark (tenfold, with differences under 50% off and 85% right in sign). No transition metal's rate was checked, nor the slowing at low pressure.", "searched": {"starts_of_the_molecule": 40, "channels_ranked_by_the_learned_potential": 11, "saddles_sought": 1, "saddles_that_it_found": 1}, "doubts": ["A molecule with a ring or a multiple bond often falls apart fastest by a shift of hydrogen, a retro-ene step or its ring's opening, which the total lacks."], "channels": [{"reaction": "CF2CCHC(CF2)OH → CF2CCHC(CF2)O + H", "how": "a covalent bond breaks", "products_less_the_molecule": {"enthalpy_at_298_K_kJ_per_mol": {"ωB97M-V": 335.9, "PBE0-D3(BJ)": 328.5, "r²SCAN-D4": 320.9, "ωB97M(2)": 339.5, "CCSD(T)": 346.6}, "agreement": "They agree on its sign, and span 26 kJ/mol, or 8% of ωB97M-V's.", "the_same_in_plane_waves": {"rev-vdW-DF2": 333.4, "r²SCAN+rVV10": 320.9, "optB88-vdW": 327.1, "RPBE": 305.8}, "PBE0-D3(BJ)_entropy_at_298_K_and_1_bar_J_per_mol_K": 120}, "ceiling_on_the_forward_rate_at_300_°C": {"log10_per_s_in_100_Pa_of_N2": {"ωB97M-V": -13.7, "PBE0-D3(BJ)": -13.1, "r²SCAN-D4": -12.4, "ωB97M(2)": -14.1, "CCSD(T)": -14.7}, "in_ωB97M-V": {"at_high_pressure": {"log10_per_s": -13.7, "Arrhenius_energy_kJ_per_mol": 336, "log10_of_the_prefactor_per_s": 16.9}, "log10_of_the_share_of_10_Pa_of_this_reactant_that_this_step_alone_would_split_at_equilibrium": -10.1}}}, {"reaction": "CF2CCHC(CF2)OH → CF2CCC(CF2)OH + H", "how": "a covalent bond breaks", "products_less_the_molecule": {"enthalpy_at_298_K_kJ_per_mol": {"ωB97M-V": 380.2, "PBE0-D3(BJ)": 364.0, "r²SCAN-D4": 356.9, "ωB97M(2)": 382.0, "CCSD(T)": 384.8}, "agreement": "They agree on its sign, and span 28 kJ/mol, or 7% of ωB97M-V's.", "the_same_in_plane_waves": {"rev-vdW-DF2": 368.8, "r²SCAN+rVV10": 357.5, "optB88-vdW": 364.9, "RPBE": 343.3}, "PBE0-D3(BJ)_entropy_at_298_K_and_1_bar_J_per_mol_K": 138}, "ceiling_on_the_forward_rate_at_300_°C": {"log10_per_s_in_100_Pa_of_N2": {"ωB97M-V": -16.8, "PBE0-D3(BJ)": -15.3, "r²SCAN-D4": -14.7, "ωB97M(2)": -17.0, "CCSD(T)": -17.2}, "in_ωB97M-V": {"at_high_pressure": {"log10_per_s": -16.8, "Arrhenius_energy_kJ_per_mol": 382, "log10_of_the_prefactor_per_s": 18.0}, "log10_of_the_share_of_10_Pa_of_this_reactant_that_this_step_alone_would_split_at_equilibrium": -11.7}}}, {"reaction": "CF2CCHC(CF2)OH → CF2CCCCF2 + H2O", "how": "H moves from C to O through a ring of 4 atoms, and the bond between that O and C breaks", "products_less_the_molecule": {"enthalpy_at_298_K_kJ_per_mol": {"ωB97M-V": 135.1, "PBE0-D3(BJ)": 131.9, "r²SCAN-D4": 112.6, "ωB97M(2)": 131.5, "CCSD(T)": 126.3}, "agreement": "They agree on its sign, and span 22 kJ/mol, or 17% of ωB97M-V's.", "the_same_in_plane_waves": {"rev-vdW-DF2": 106.2, "r²SCAN+rVV10": 116.9, "optB88-vdW": 104.0, "RPBE": 76.0}, "PBE0-D3(BJ)_entropy_at_298_K_and_1_bar_J_per_mol_K": 156}, "saddle": {"notes": "It's the lowest of 40 tries with the learned potential, refined in PBE0-D3(BJ). It was followed downhill to both sides in PBE0-D3(BJ).", "over_the_molecule": {"enthalpy_at_298_K_kJ_per_mol": {"ωB97M-V": 336.3, "PBE0-D3(BJ)": 334.5, "r²SCAN-D4": 324.9, "ωB97M(2)": 340.7, "CCSD(T)": 342.8}, "agreement": "They agree on its sign, and span 18 kJ/mol, or 5% of ωB97M-V's.", "the_same_in_plane_waves": {"rev-vdW-DF2": 305.9, "r²SCAN+rVV10": 324.9, "optB88-vdW": 309.5, "RPBE": 304.4}, "PBE0-D3(BJ)_entropy_at_298_K_and_1_bar_J_per_mol_K": 9}, "in_PBE0-D3(BJ)": {"imaginary_wavenumber_cm⁻¹": 510, "breaking": [{"bond": "C–H", "length_Å": 1.878, "PBE0_order": 0.17}, {"bond": "C–O", "length_Å": 1.575, "PBE0_order": 0.67}], "forming": [{"bond": "O–H", "length_Å": 1.034, "PBE0_order": 0.59}], "atoms_Å": "O 0.000 0.000 0.000; H -0.132 0.418 -0.868; C -1.373 -0.334 0.695; C -1.452 0.563 1.742; H 0.118 0.730 0.723; C -2.337 0.828 2.642; C -3.148 1.186 3.591; F -4.072 2.138 3.492; F -3.203 0.640 4.802; C -1.955 -1.388 0.144; F -3.100 -1.849 0.555; F -1.480 -2.102 -0.853"}}, "forward_rate_at_300_°C": {"log10_per_s_in_100_Pa_of_N2": {"ωB97M-V": -17.2, "PBE0-D3(BJ)": -17.0, "r²SCAN-D4": -16.1, "ωB97M(2)": -17.6, "CCSD(T)": -17.8}, "in_ωB97M-V": {"at_high_pressure": {"log10_per_s": -17.2, "Arrhenius_energy_kJ_per_mol": 340, "log10_of_the_prefactor_per_s": 13.8}, "log10_of_the_share_of_10_Pa_of_this_reactant_that_this_step_alone_would_split_at_equilibrium": -0.2}}}], "these_channels_together": {"conditions": "10 Pa of the vapour in 100 Pa of N2. In ωB97M-V at 300 °C the fastest is CF2CCHC(CF2)OH → CF2CCHC(CF2)O + H, which has only a ceiling. It's for single molecules, with no oligomer counted.", "fastest_of_them_at_300_°C": "the same in every method", "log10_of_the_ceiling_on_the_forward_rate_per_s": {"100 °C": {"ωB97M-V": -30.1, "PBE0-D3(BJ)": -29.1, "r²SCAN-D4": -28.0, "ωB97M(2)": -30.6, "CCSD(T)": -31.6}, "200 °C": {"ωB97M-V": -20.2, "PBE0-D3(BJ)": -19.4, "r²SCAN-D4": -18.5, "ωB97M(2)": -20.6, "CCSD(T)": -21.4}, "300 °C": {"ωB97M-V": -13.7, "PBE0-D3(BJ)": -13.1, "r²SCAN-D4": -12.4, "ωB97M(2)": -14.1, "CCSD(T)": -14.7}, "400 °C": {"ωB97M-V": -9.2, "PBE0-D3(BJ)": -8.6, "r²SCAN-D4": -8.0, "ωB97M(2)": -9.5, "CCSD(T)": -10.0}}, "spread_across_methods_in_powers_of_ten": {"100 °C": 3.6, "200 °C": 2.8, "300 °C": 2.3, "400 °C": 2.0}, "°C_at_which_the_ceiling_on_the_forward_rate_reaches_0.01_per_s": {"ωB97M-V": 655, "PBE0-D3(BJ)": 630, "r²SCAN-D4": 610, "ωB97M(2)": 665, "CCSD(T)": 680}, "°C_at_which_CF2CCHC(CF2)OH → CF2CCHC(CF2)O + H_alone_would_split_1%_of_10_Pa_of_its_reactant_at_equilibrium": {"ωB97M-V": "over 800", "PBE0-D3(BJ)": "over 800", "r²SCAN-D4": "over 800", "ωB97M(2)": "over 800", "CCSD(T)": "over 800"}}, "species": [{"species": "CF2CCHC(CF2)OH", "spin_in_ωB97M-V": "singlet", "in_PBE0-D3(BJ)": {"bond_lengths_Å": {"O–H": [0.96], "C–O": [1.35], "C–C": [1.29, 1.31, 1.34, 1.44], "C–H": [1.09], "C–F": [1.3, 1.31, 1.32]}, "dipole_moment_D": 0.9, "highest_filled_level_eV": -6.88, "orbital_gap_eV": 5.09, "zero_point_energy_kJ_per_mol": 170.3, "entropy_at_298_K_J_per_mol_K": 402, "atoms_Å": "O 0.000 0.000 0.000; H -0.280 0.640 0.664; C 0.250 -1.164 0.642; C 0.076 -1.254 2.072; H 0.289 -2.210 2.540; C -0.324 -0.231 2.790; C -0.719 0.775 3.501; F 0.072 1.666 4.066; F -1.975 1.067 3.778; C 0.658 -2.220 -0.069; F 0.927 -3.395 0.451; F 0.838 -2.211 -1.362"}}, {"species": "H", "spin_in_ωB97M-V": "doublet"}, {"species": "CF2CCHC(CF2)O", "spin_in_ωB97M-V": "doublet", "in_PBE0-D3(BJ)": {"bond_lengths_Å": {"C–O": [1.23], "C–C": [1.3, 1.42, 1.48], "C–H": [1.09], "C–F": [1.29, 1.3, 1.31]}, "atoms_Å": "O 0.000 0.000 0.000; C 0.673 -0.068 -1.030; C 0.608 -1.266 -1.902; H -0.067 -2.019 -1.501; C 1.241 -1.473 -3.024; C 1.850 -1.718 -4.141; F 1.386 -1.409 -5.333; F 3.027 -2.295 -4.244; C 1.517 1.021 -1.378; F 1.603 2.082 -0.646; F 2.278 1.079 -2.429"}}, {"species": "CF2CCC(CF2)OH", "spin_in_ωB97M-V": "doublet", "in_PBE0-D3(BJ)": {"bond_lengths_Å": {"O–H": [0.96], "C–O": [1.37], "C–C": [1.23, 1.34, 1.35, 1.38], "C–F": [1.31]}, "atoms_Å": "O 0.000 0.000 0.000; H 0.738 -0.613 -0.028; C 0.314 1.019 0.854; C 1.389 0.910 1.720; C 2.369 0.773 2.455; C 3.426 0.631 3.262; F 4.141 -0.469 3.351; F 3.881 1.572 4.056; C -0.474 2.118 0.826; F -0.317 3.141 1.627; F -1.483 2.268 0.011"}}, {"species": "CF2CCCCF2", "spin_in_ωB97M-V": "singlet", "in_PBE0-D3(BJ)": {"bond_lengths_Å": {"C–F": [1.31], "C–C": [1.27, 1.3]}, "atoms_Å": "F 0.000 0.000 0.000; C -0.588 -1.122 -0.338; F 0.280 -1.921 -0.908; C -1.843 -1.400 -0.137; C -3.067 -1.671 0.059; C -4.290 -1.942 0.255; C -5.546 -2.220 0.456; F -6.519 -1.965 -0.384; F -6.028 -2.799 1.528"}}, {"species": "H2O", "spin_in_ωB97M-V": "singlet", "in_PBE0-D3(BJ)": {"bond_lengths_Å": {"O–H": [0.96]}, "atoms_Å": "O 0.000 0.000 0.000; H 0.387 0.225 -0.847; H -0.106 -0.952 -0.023"}}], "relaxed_again_in_plane_waves": {"method": "From the same search, relaxed in rev-vdW-DF2 with the spin held, and with vibrations by finite differences. Its entropy is harmonic, at 1 bar, with softer modes raised to 50 cm⁻¹.", "species": [{"species": "CF2CCHC(CF2)OH", "in_rev-vdW-DF2": {"spin": "singlet", "entropy_at_298_K_J_per_mol_K": 418, "wavenumbers_cm⁻¹_(imaginary_as_negative)": "53 63 88 138 181 242 308 334 339 442 487 532 547 556 585 612 802 822 846 1044 1141 1203 1254 1294 1332 1442 1710 2000 3054 3574"}}]}, "run_times": ["search over shapes, conformers and spins, with the learned potential OrbMol-v2, 5 runs (3 to 12 atoms): 15 to 54 s each on 4 vCPUs (AMD EPYC, Intel Xeon).", "rev-vdW-DF2 relaxations and vibrations in plane waves, in the DFT code (12 atoms): 1,191 s on 8 vCPUs (AMD EPYC).", "single points in four functionals in plane waves, in the DFT code, 8 runs (1 to 12 atoms): 37 to 273 s each on 8 vCPUs (AMD EPYC).", "PBE0-D3(BJ) relaxations and vibrations, in the DFT code (12 atoms): 82 s on 8 vCPUs (AMD EPYC).", "single points in four functionals, with PBE0's charges and bond orders, in the DFT code, 2 runs (12 atoms): 53 to 77 s each on 8 vCPUs (AMD EPYC).", "survey of the ways to fall apart, with the learned potential OrbMol-v2 (12 atoms): 33 s on 4 vCPUs (AMD EPYC).", "CCSD(T) in a triple-zeta basis, and MP2 in a quadruple-zeta one, in the DFT code, 3 runs (9 to 12 atoms): 63 to 175 s each on 16 vCPUs (AMD EPYC).", "PBE0-D3(BJ) relaxations and vibrations, in the DFT code, 5 runs (1 to 11 atoms): 3 to 195 s each on 4 vCPUs (AMD EPYC).", "single points in four functionals, with PBE0's charges and bond orders, in the DFT code, 5 runs (1 to 11 atoms): 4 to 76 s each on 4 vCPUs (AMD EPYC).", "CCSD(T) in a triple-zeta basis, and MP2 in a quadruple-zeta one, in the DFT code, 2 runs (1 to 3 atoms): 2 to 3 s each on 4 vCPUs (AMD EPYC).", "CCSD(T) in a triple-zeta basis, and MP2 in a quadruple-zeta one, in the DFT code, in which at least one calculation stopped for want of memory, 2 runs (11 atoms): 110 to 130 s each on 16 vCPUs (AMD EPYC).", "CCSD(T) in a triple-zeta basis, and MP2 in a quadruple-zeta one, in the DFT code, 2 runs (11 atoms): 404 to 506 s each on 32 vCPUs (AMD EPYC).", "search for a saddle point, with the learned potential OrbMol-v2 (12 atoms): 196 s on 4 vCPUs (Intel Xeon).", "PBE0-D3(BJ) saddle search and vibrations, in the DFT code (12 atoms): 256 s on 8 vCPUs (AMD EPYC)."]}